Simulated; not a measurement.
{"formula": "InNbO4", "space_group": "P2/c", "property": "orbital make-up of the electronic states", "method": {"name": "r²SCAN, with Löwdin's projections of the states", "program": "our DFT code", "known_error": "In our tests on 61 crystals, our DFT code and VASP agreed within 0.05 eV on a centre and 1 point on a share nine times in ten, but another choice of orbitals often changes a share by 10 to 60% of itself, and typically moves a centre by 0.1 eV, or by 0.3 for an early metal's d and 0.7 for a metal's p."}, "notes": ["Our DFT code projects the states on free atoms' orbitals, made orthogonal by Löwdin's method, and our own script averages over energy, so counts and shares are approximate.", "A shell's centre is the mean energy of the middle 80% of its filled states, over all its element's atoms, and its marks are the means around their 10% and 90% points. Its count includes its share of the bonds, so a formally empty shell has one too.", "What a shell has below the lowest energy that is counted, as in the 2s bands of N, O and F, is left out, so its count can be short.", "Energies are from the valence-band top, and states are counted down to −12 eV, or −17 for In 5s. A shell may have gaps between its marks, so its centre is a mean and needn't be a level. Weight in a distant band can pull a mark far out, and the centre too.", "The shares of the highest filled and the lowest empty state are means over any states that are degenerate with them. Those within 0.3 eV can differ, since a flatter band nearby can outweigh that state.", "The rest of the states lies in shells that aren't named, such as most elements' outer s, or in no orbital, as between the atoms. Most metals' empty p shells aren't projected on, so their neighbours' counts and shares take in part of that weight.", "These states are calculated without spin–orbit coupling, which would split In 5p.", "The remaining notes are on the crystal's structure and ground state.", "In a wide-gap oxide of Ti, V, Nb, Ta, Mo or W, the gap in r²SCAN is typically 0 to 15% below the measured edge of absorption, by our tests."], "values": {"filled_shells": {"In 5s": {"electrons_per_atom": 0.5, "centre_eV": -4.9, "lower_mark_eV": -5.6, "upper_mark_eV": -2.5}, "In 5p": {"electrons_per_atom": 0.7, "centre_eV": -3.3, "lower_mark_eV": -4.7, "upper_mark_eV": -1.3}, "Nb 4d": {"electrons_per_atom": 2.5, "centre_eV": -3.33, "lower_mark_eV": -5.0, "upper_mark_eV": -1.4}, "O 2p": {"electrons_per_atom": 4.9, "centre_eV": -2.03, "lower_mark_eV": -4.5, "upper_mark_eV": -0.4}}, "shares_within_0.3_eV_of_the_valence_band_top_percent": {"O 2p": 97, "Nb 4d": 1, "the rest": 2}, "shares_within_0.3_eV_of_the_conduction_band_bottom_percent": {"Nb 4d": 64, "In 5s": 17, "O 2p": 12, "In 5p": 1, "the rest": 6}, "shares_of_the_highest_filled_state_percent": {"O 2p": 97, "Nb 4d": 1, "the rest": 2}, "shares_of_the_lowest_empty_state_percent": {"Nb 4d": 54, "In 5s": 25, "O 2p": 13, "In 5p": 1, "the rest": 7}}, "structure": {"cell": {"a": 4.859, "b": 5.797, "c": 5.153, "beta": 91.02}, "sites": [["In", "2e", 0, 0.1812, 0.25], ["Nb", "2f", 0.5, 0.6783, 0.25], ["O", "4g", 0.2404, 0.1188, 0.5985], ["O", "4g", 0.2851, 0.3974, 0.0615]], "relaxed_in": "r²SCAN", "starting_structure": "a measured one from the Crystallography Open Database"}, "ground_state": {"method": "r²SCAN", "program": "our DFT code", "energy_above_hull_meV_per_atom": 0, "magnetic_order": "none"}, "run_times": {"this_property": ["Our DFT code, r²SCAN single point with density of states (12 atoms, 5×5×5 k-mesh, 1,320-point k-mesh for the density of states): 23 s on 16 vCPUs (Intel Xeon)."]}}